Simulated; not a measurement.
{"formula": "CsTlPo2", "space_group": "I4/mcm", "property": "relaxed structure and formation energy", "method": {"name": "r²SCAN+rVV10", "program": "our DFT code", "known_error": "On compounds with a large volume per atom in our tests, it missed measured formation enthalpies by 0.06 eV per atom and volumes by 1.7% on average."}, "notes": ["The values with spin–orbit coupling rest on a further run, with no atom moved. All the others leave it out. In our tests on six compounds, our DFT code and VASP differed by 0.01 eV per atom on average in the coupling's effect on the formation energy. The states at the Fermi level that it has with the coupling are averaged over about 0.1 eV.", "The hull is built from a list of measured and predicted phases of these elements, in the same method. Most of those were relaxed by a learned potential and then loosely by DFT, which in a few left the potential's cell as it was.", "Without spin–orbit coupling, which lowers free atoms of Tl, Pb, Bi and Po, the cohesive energy is too high.", "The density takes Po's mass number as 209.", "Our list of phases has no other structure of this formula, so none was compared.", "Nearly all the compounds of Po from which the hull is built are copies of like elements' compounds, so a missing competing phase is likelier than usual.", "Polonium has no stable isotope, so this crystal is radioactive.", "Without spin–orbit coupling, the gap in r²SCAN+rVV10 of a compound of Pb, Bi or Po can be far wider than the real one, as it is in PbTe and Bi₂Te₃.", "With spin–orbit coupling a gap in r²SCAN+rVV10 is usually too narrow, so it needn't be nearer the real one than the gap without."], "caution": "Some of these results are doubtful; see the notes after them.", "values": {"formation_energy_eV_per_atom": -0.561, "energy_above_hull_meV_per_atom": 48, "cohesive_energy_eV_per_atom": 2.57, "band_gap_eV": 0.15, "gap_is_direct": false, "least_direct_gap_eV": 0.64, "density_g_per_cm3": 7.55, "volume_Å3_per_atom": 41.55, "magnetic_order": "none", "formation_energy_with_spin_orbit_eV_per_atom": -0.546, "band_gap_with_spin_orbit_eV": 0.0, "states_at_fermi_level_with_spin_orbit_per_eV_per_atom": 0.09, "dimensions_of_bonding": 3, "is_polar": false, "nearest_neighbours_Å": {"Tl–Po": 2.99, "Cs–Cs": 3.87}, "neighbours": {"Cs": "2 Cs at 3.87 Å and 8 Po at 3.93 Å", "Tl": "4 Po at 2.99 Å [tetrahedron, angles 100 to 115°]", "Po": "2 Tl at 2.99 Å (80° apart) and 4 Cs at 3.93 Å"}, "shortest_distances_of_other_pairs_Å": {"Tl–Tl": 3.87}, "lowest_mixture_of_other_formulas": [{"formula": "Cs2Po3", "space_group": "Pnma", "share_of_atoms": 0.5, "formation_energy_eV_per_atom": -0.822, "structure_is_by_analogy": true}, {"formula": "Tl5Po3", "space_group": "I4/mcm", "share_of_atoms": 0.4, "formation_energy_eV_per_atom": -0.255, "structure_is_by_analogy": true}, {"formula": "CsPo", "space_group": "Pbam", "share_of_atoms": 0.1, "formation_energy_eV_per_atom": -0.966, "structure_is_by_analogy": true}], "energy_above_that_mixture_meV_per_atom": 48}, "structure": {"cell": {"a": 9.272, "c": 7.734}, "sites": [["Cs", "4a", 0, 0, 0.25], ["Tl", "4b", 0, 0.5, 0.25], ["Po", "8h", 0.1743, 0.6743, 0]], "relaxed_in": "r²SCAN+rVV10", "before_relaxation": {"source": "a guess, made by putting other elements into a structure that a learned potential had relaxed, and scaling its cell", "space_group": "I4/mcm", "cell": {"a": 9.84, "c": 8.285}, "sites": [["Cs", "4a", 0, 0, 0.25], ["Tl", "4b", 0, 0.5, 0.25], ["Po", "8h", 0.16, 0.66, 0]]}}, "notes_on_the_results": {"notes": ["DFT reaches this structure both by itself and after a learned potential has taken the relaxation's first steps. No distortion of lower symmetry was looked for, except any that an order of spins or orbitals brings, so the crystal may be unstable against one.", "With a gap as narrow as this crystal's, r²SCAN+rVV10 can put the wrong valley lowest, as it does in Ge.", "The formation energy is relative to bcc Cs, hcp Tl and simple cubic Po.", "No moments survive from a start with parallel spins.", "The band gap is indirect, from Γ to the zone-boundary point k = (1, 0, 0). The least direct gap lies at the zone-boundary point k = (1, 0, 0). Here k is in the reciprocal axes of the conventional cell.", "With spin–orbit coupling it has no gap, as the valence and conduction bands overlap by at least 0.32 eV."]}, "run_times": {"relaxation_and_ground_state": ["The learned potential PET-MAD, first guess at the structure, which DFT may not use (8 atoms): 11 s on 4 vCPUs (AMD EPYC).", "Our DFT code, r²SCAN+rVV10 single point, 5 runs (8 atoms): from 14 s (32 k-points, light settings) to 1.8 min (3×3×3 k-mesh, spin-polarised) on 4 vCPUs (Intel Xeon), summing to 4.4 min.", "Our DFT code, r²SCAN+rVV10 relaxation, 3 runs (8 atoms): from 35 s (3×3×3 k-mesh, 2 steps) to 3.9 min (4×4×4 k-mesh, 11 steps) on 4 vCPUs (Intel Xeon), summing to 5.8 min.", "Our DFT code, r²SCAN+rVV10 relaxation (8 atoms, 5×5×5 k-mesh, 5 steps): 39 s on 16 vCPUs (Intel Xeon).", "Our DFT code, r²SCAN+rVV10 single point with band energies (8 atoms, 4×4×4 k-mesh, bands at 61 k-points): 16 s on 16 vCPUs (Intel Xeon).", "Our DFT code, r²SCAN+rVV10 single point with band energies (8 atoms, 4×4×4 k-mesh, bands at 15 k-points): 44 s on 4 vCPUs (Intel Xeon).", "Our DFT code, r²SCAN+rVV10+SOC single point with band energies (8 atoms, 32 k-points, bands at 9 k-points): 65 s on 16 vCPUs (Intel Xeon).", "Our DFT code, r²SCAN+rVV10+SOC single point with density of states (8 atoms, 4×4×4 k-mesh, 8×8×8 k-mesh for the density of states): 94 s on 16 vCPUs (Intel Xeon).", "Together these used 1.7 vCPU-hours."]}}